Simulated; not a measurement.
{"formula": "SnGe7Te8", "space_group": "R3m", "property": "vacancy", "of": {"defect": "Sn vacancy", "charge": 0}, "method": {"name": "r²SCAN+rVV10 supercell, relaxed in a fixed cell", "program": "dft", "known_error": "In 25 pure metals the vacancy's energy was 0.3 eV from the measured one on average and up to 1.1 eV off, and five vacancies other than O's in compounds with a gap were 0.2 to 1.1 eV too low; no alloy or metallic compound was checked, and of magnetic compounds only two oxides, whose O vacancies were 0.3 and 0.9 eV too high."}, "notes": ["It is in a supercell of 64 atoms that repeats every 12.1 Å.", "In the compound the chemical potential of Sn is at most its element's, and wherever it is lower, the vacancy costs less by as much.", "This functional tends to spread holes that may really be localised, with a distortion and a deep level, and no starting structure was made to localise a single one.", "Only the neutral defect was calculated, though in a crystal with a gap a charged one may cost less.", "The values leave out spin–orbit coupling."], "caution": "Some of these results are doubtful; see the notes after them.", "values": {"formation_energy_with_its_atom_put_in_its_element_eV": 0.27, "the_same_with_no_atom_moved_eV": 0.53, "element_as": "grey Sn (space group Fd-3m)", "change_of_net_moment_muB": 0.0}, "structure": {"cell": {"a": 8.415, "c": 21.837}, "sites": [["Sn", "3a", 0, 0, 0], ["Ge", "3a", 0, 0, 0.4979], ["Ge", "9b", 0.1672, 0.8328, 0.3267], ["Ge", "9b", 0.1662, 0.8338, 0.8279], ["Te", "3a", 0, 0, 0.2611], ["Te", "3a", 0, 0, 0.7614], ["Te", "9b", 0.1619, 0.8381, 0.5923], ["Te", "9b", 0.1685, 0.8315, 0.0964]], "relaxed_in": "r²SCAN+rVV10", "starting_structure": "an ordered model of a disordered alloy, made by putting other elements into a structure from the Materials Project or the Crystallography Open Database and relaxing it with the learned potential PET-OMat"}, "ground_state": {"method": "r²SCAN+rVV10", "program": "dft", "energy_above_hull_meV_per_atom": 30, "magnetic_order": "none"}, "notes_on_the_results": {"notes": ["Relaxing moves the nearest atoms: 6 Te by 0.04 Å inwards on average.", "The crystal's gap in r²SCAN+rVV10 is 0.37 eV, and the vacancy leaves 2.0 holes in the valence band or near it. Electrons or holes crowd the band of so small a cell, and an estimate of that, 0.57 eV, has been taken off the energy. Even so, the vacancy's energy can lie 0.5 eV from a lone one's.", "A learned potential (PET-OMat) gave DFT its first guess, and found no other low minimum by pushing the atoms around this vacancy. Three further starting structures for DFT had a new bond between two of the vacancy's anions. Those gave no clearly lower form.", "The remaining notes are on the crystal's structure and ground state.", "In r²SCAN+rVV10, a gap as narrow as this crystal's is often half the real one, or less."]}, "run_times": {"this_property": ["The learned potential PET-OMat, relaxations of a supercell with a vacancy (63 atoms, 1 defect position): 27 s on 16 vCPUs (AMD EPYC).", "r²SCAN+rVV10 relaxation in a fixed cell (63 atoms, 2×2×2 k-mesh, 7 steps): 5 s on one H100 GPU.", "r²SCAN+rVV10 relaxation in a fixed cell, 3 runs (63 atoms, 2×2×2 k-mesh): from 75 s (7 steps) to 1.9 min (8 steps) on 16 vCPUs (AMD EPYC), summing to 4.4 min.", "r²SCAN+rVV10 relaxation in a fixed cell (64 atoms, 2×2×2 k-mesh, 5 steps): 2.0 min on 4 vCPUs (AMD EPYC 9R14).", "r²SCAN+rVV10 single point, 6 runs: from 11 s (16 atoms, 32 k-points) to 14 min (63 atoms, 3×3×3 k-mesh) on 4 vCPUs, summing to 23 min.", "r²SCAN+rVV10 single point, 6 runs (63 atoms, 2×2×2 k-mesh, spin-polarised): 63 to 91 s each on 16 vCPUs (AMD EPYC), summing to 7.8 min.", "Together these used 5.0 vCPU-hours and 5 s of an H100.", "Its runs, timed or not, include those on the perfect crystal, but not any shared ones behind its element's energy."]}}